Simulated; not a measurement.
{"formula": "MgRh2CuB", "space_group": "P4/mmm", "property": "orbital make-up of the electronic states", "method": {"name": "r²SCAN, with Löwdin's projections of the states", "program": "our DFT code", "known_error": "In our tests on 61 crystals, our DFT code and VASP agreed within 0.05 eV on a centre and 1 point on a share nine times in ten, but another choice of orbitals often changes a share by 10 to 60% of itself, and typically moves a centre by 0.1 eV, or by 0.3 for an early metal's d and 0.7 for a metal's p."}, "notes": ["Our DFT code projects the states on free atoms' orbitals, made orthogonal by Löwdin's method, and our own script averages over energy, so counts and shares are approximate.", "A shell's centre is the mean energy of the middle 80% of its filled states, over all its element's atoms, and its marks are the means around their 10% and 90% points. Its count includes its share of the bonds, so a formally empty shell has one too.", "Energies are from the Fermi level, and states are counted down to −12 eV, or −17 for B 2p. A shell may have gaps between its marks, so its centre is a mean and needn't be a level. Weight in a distant band can pull a mark far out, and the centre too.", "Densities of states are of both spins, and are converged to about 5%, except beside narrow peaks and in dips. Those at the Fermi level are averaged over about 0.1 eV, so beside a steep edge they take in its tail.", "The rest of the states lies in shells that aren't named, such as most elements' outer s, or in no orbital, as between the atoms. Most metals' empty p shells aren't projected on, so their neighbours' counts and shares take in part of that weight."], "structure": {"cell": {"a": 4.084, "c": 3.897}, "sites": [["Mg", "1a", 0, 0, 0], ["Rh", "2e", 0, 0.5, 0.5], ["Cu", "1c", 0.5, 0.5, 0], ["B", "1d", 0.5, 0.5, 0.5]], "relaxed_in": "r²SCAN", "starting_structure": "a calculated one from the Alexandria database"}, "values": {"filled_shells": {"Rh 4d": {"electrons_per_atom": 8.5, "centre_eV": -2.43, "lower_mark_eV": -5.1, "upper_mark_eV": -0.8}, "Cu 3d": {"electrons_per_atom": 9.7, "centre_eV": -3.39, "lower_mark_eV": -4.8, "upper_mark_eV": -1.9}, "B 2p": {"electrons_per_atom": 2.6, "centre_eV": -4.61, "lower_mark_eV": -6.5, "upper_mark_eV": -1.3}}, "states_at_the_fermi_level_per_eV_per_atom": 0.084, "mean_states_per_eV_per_atom_in_ranges_from_the_fermi_level": {"−1.5 to 0 eV": 0.92, "−0.3 to 0 eV": 0.12, "0 to 0.3 eV": 0.15, "0 to 1.5 eV": 0.25}, "shares_at_the_fermi_level_percent": {"Rh 4d": 53, "B 2p": 23, "Cu 3d": 10, "the rest": 14}, "states_at_the_fermi_level_per_eV_per_atom_of_its_element": {"Rh 4d": 0.11, "Cu 3d": 0.041, "B 2p": 0.097}}, "ground_state": {"method": "r²SCAN", "program": "our DFT code", "energy_above_hull_meV_per_atom": 93, "magnetic_order": "none"}, "notes_on_the_results": {"notes": ["Within 1.5 eV of the Fermi level the density of states, per eV and atom and averaged over about 0.1 eV, is highest (1.38) at −0.80 eV. Within 1.5 eV of the Fermi level it is lowest (0.071) at −0.05 eV."]}, "run_times": {"this_property": ["Our DFT code, r²SCAN single point with density of states (5 atoms, 9×9×9 k-mesh, 4,352-point k-mesh for the density of states): 31 s on 4 vCPUs (Intel Xeon)."]}}